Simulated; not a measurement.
{"formula": "BeS", "space_group": "R3m", "property": "second-order optical susceptibility", "method": {"name": "r²SCAN perturbation theory to third order, for the electrons at low frequency with the ions held", "program": "The DFT code, with our own scripts for the figures over directions", "known_error": "In our tests on 17 crystals with gaps over 1.5 eV in r²SCAN, a main entry was typically 15% from the one measured with infrared light and at worst 3 times it, in NaNO₂, and small entries were far rougher."}, "notes": ["The response has local fields but no excitons, and keeps r²SCAN's own gap, which is about 3.9 eV on its k-mesh, though a mesh can miss the band edges.", "d is half of χ⁽²⁾, in Voigt's notation with x along a and z along c. Symmetry, and Kleinman's at low frequency, gives the entries that aren't listed, and all change sign in the inverted crystal.", "A powder's d is Kurtz and Perry's root mean square over orientations, which ignores phase matching. The largest d is a size, without its sign.", "Miller's ratio is the powder's d over the cube of the mean linear susceptibility.", "The remaining notes are on the crystal's structure and ground state.", "The gap in r²SCAN is typically 20 to 30% too narrow, by our tests."], "structure": {"cell": {"a": 3.442, "c": 168.762}, "sites": [["Be", "3a", 0, 0, 0], ["Be", "3a", 0, 0, 0.0334], ["Be", "3a", 0, 0, 0.0668], ["Be", "3a", 0, 0, 0.1168], ["Be", "3a", 0, 0, 0.1668], ["Be", "3a", 0, 0, 0.2167], ["Be", "3a", 0, 0, 0.2667], ["Be", "3a", 0, 0, 0.3167], ["Be", "3a", 0, 0, 0.3834], ["Be", "3a", 0, 0, 0.4335], ["Be", "3a", 0, 0, 0.4834], ["Be", "3a", 0, 0, 0.5334], ["Be", "3a", 0, 0, 0.5834], ["Be", "3a", 0, 0, 0.6334], ["Be", "3a", 0, 0, 0.6834], ["Be", "3a", 0, 0, 0.7501], ["Be", "3a", 0, 0, 0.8001], ["Be", "3a", 0, 0, 0.8501], ["Be", "3a", 0, 0, 0.9001], ["Be", "3a", 0, 0, 0.95], ["S", "3a", 0, 0, 0.0125], ["S", "3a", 0, 0, 0.0459], ["S", "3a", 0, 0, 0.0793], ["S", "3a", 0, 0, 0.1293], ["S", "3a", 0, 0, 0.1793], ["S", "3a", 0, 0, 0.2292], ["S", "3a", 0, 0, 0.2792], ["S", "3a", 0, 0, 0.3292], ["S", "3a", 0, 0, 0.396], ["S", "3a", 0, 0, 0.446], ["S", "3a", 0, 0, 0.4959], ["S", "3a", 0, 0, 0.5459], ["S", "3a", 0, 0, 0.5959], ["S", "3a", 0, 0, 0.6458], ["S", "3a", 0, 0, 0.6959], ["S", "3a", 0, 0, 0.7626], ["S", "3a", 0, 0, 0.8126], ["S", "3a", 0, 0, 0.8626], ["S", "3a", 0, 0, 0.9125], ["S", "3a", 0, 0, 0.9625]], "relaxed_in": "r²SCAN", "starting_structure": "a guess, made by putting other elements into another crystal's structure, and relaxing or resizing it with learned potentials"}, "values": {"powder_d_pm_per_V": 2.07, "largest_d_with_pump_and_harmonic_polarised_alike_pm_per_V": 3.22, "light_polarised_for_that_d": "along c", "d_pm_per_V": {"d33": 3.22, "d22": 1.74, "d31": -1.49}, "refractive_indices_for_light_polarised": {"across c": 2.225, "along c": 2.225}, "miller_ratio_pm_per_V": 0.034}, "ground_state": {"method": "r²SCAN", "program": "dft", "energy_above_hull_meV_per_atom": 0, "magnetic_order": "none"}, "run_times": {"this_property": ["r²SCAN DFPT Raman tensors and χ⁽²⁾ with their ground state (40 atoms, 25 k-points, 200-point k-mesh for the density and further k-points of its own for the field's response): 8.0 min on 16 vCPUs (AMD EPYC)."]}}